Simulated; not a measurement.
{"formula": "CaFeP4O12", "space_group": "C2/c", "property": "refractive index and optical absorption", "method": {"name": "r²SCAN+U by independent particles, moved to HSE06's gap, without excitons, local fields, phonons or spin–orbit coupling", "program": "dft", "known_error": "We have no test on magnets, and in our tests on 54 other crystals with direct gaps over 1.2 eV, it missed the refractive index measured below the gap by 3% on average."}, "notes": ["In a magnet one shift for all transitions is crude, and those within an ion's own shell, which colour many such crystals, are missing.", "The onsets share the error of HSE06's gap. In our tests on 44 magnetic insulators of 3d metals, HSE06 missed the measured gap, mostly an edge of absorption, by 0.7 eV on average, and was usually too wide.", "Coordinates of k are in the reciprocal axes of the conventional cell.", "The remaining notes are on the crystal's structure and ground state.", "In our tests on oxides, the gap in r²SCAN with a U missed measured ones by 0.5 eV on average, and was about as often too wide as too narrow.", "r²SCAN+U can choose the wrong magnetic order, or give one to a crystal that really has none."], "values": {"refractive_index_at_long_wavelengths": 1.61, "electronic_permittivity": 2.58, "refractive_index_at_589_nm": 1.62, "refractive_index_at_589_nm_by_polarisation": {"at 46° from a": 1.61, "along b": 1.62, "at 17° from c": 1.63}, "birefringence_at_long_wavelengths": 0.023, "birefringence_at_589_nm": 0.024, "abbe_number": 69, "onset_of_direct_absorption_at_1_per_μm_eV": 5.95, "onset_above_band_gap_eV": 1.49, "onset_of_direct_absorption_at_10_per_μm_eV": 7.34, "direct_absorption_at_589_nm_per_μm": 0, "efficiency_of_an_ideal_solar_cell_0.5_μm_thick_by_direct_absorption_percent": 0.0}, "structure": {"cell": {"a": 12.355, "b": 8.741, "c": 9.964, "beta": 119.43}, "sites": [["Ca", "4e", 0, 0.549, 0.25], ["Fe", "4c", 0.25, 0.25, 0], ["P", "8f", 0.0043, 0.2208, 0.472], ["P", "8f", 0.1912, 0.0021, 0.6982], ["O", "8f", 0.0402, 0.3595, 0.4198], ["O", "8f", 0.0522, 0.2392, 0.9252], ["O", "8f", 0.0871, 0.1198, 0.1756], ["O", "8f", 0.1233, 0.1119, 0.5523], ["O", "8f", 0.2098, 0.4214, 0.8209], ["O", "8f", 0.2294, 0.0854, 0.8438]], "relaxed_in": "r²SCAN+U (U = 2.5 eV on Fe)", "starting_structure": "a calculated one from the Materials Project"}, "ground_state": {"method": "r²SCAN+U", "program": "dft", "energy_above_hull_meV_per_atom": 0, "magnetic_order": "antiferromagnetic"}, "notes_on_the_results": {"notes": ["Every transition is moved up by 0.67 eV, which makes the least direct gap 4.46 eV, as in HSE06. That is also its band gap.", "The transition across r²SCAN+U's least direct gap, at the zone-boundary point k = (1, 0, 0), is forbidden or nearly so: its Kane energy 2|p|²/m is under 0.01 eV. No transition at that point up to 3.0 eV higher has a mean Kane energy of 1 eV.", "Direct absorption that is under 1 per μm, but can still matter in a thick piece, begins at the least direct gap of 4.46 eV.", "Some polarisation reaches 1 per μm at 5.94 eV, and at 6.65 eV all of them do, a spread of 0.71 eV. The first polarisation lies at 5° from c and the last perpendicular to the bc plane, 86° apart. In between, the strongest absorption falls back to 0.04 per μm, at 6.10 eV.", "Up to 11 eV, the mean ε₂, smoothed, has a peak of 0.47 at 7.3 eV."]}, "run_times": {"this_property": ["HSE06 single point with band energies (36 atoms, 16 k-points, bands at 3 k-points, spin-polarised): 2.0 min on 16 vCPUs (AMD EPYC).", "r²SCAN+U single point with independent-particle optics, 2 runs (36 atoms, 84 k-points, spin-polarised): 2.4 min (1 k-point for the optics, 80 empty bands) and 36 min (123 empty bands) on 16 vCPUs (AMD EPYC).", "Together these used 11 vCPU-hours."]}}